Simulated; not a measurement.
{"material": "LaIr₅ on AlSb(001)", "family": "metallic compounds on III–V and II–VI semiconductors", "design": {"semiconductor": "AlSb", "face": "(001)", "contact": "LaIr5"}, "name": "LaIr₅ on AlSb(001)", "semiconductor": "AlSb", "semiconductor_face": "(001)", "contact": "LaIr5", "contact_structure": "relaxed from COD 1523280", "contact_space_group": "P6/mmm", "spin": "none, so any magnetic order is left out", "terminating_element": null, "segregated_element": null, "method": "Periodic cells of alternating semiconductor and contact, each with two interfaces and its own orientation of the contact, which takes the strain. The learned potential PET-MAD chose each cell's endings and arrangement. Our DFT code then relaxed all but the semiconductor's middle in r²SCAN (PAW, 480 eV). A barrier joins r²SCAN's Fermi level to the bulk's HSE06 band edges through the electrostatic potential in that middle, with spin–orbit coupling in the valence edge. It and the interface energy are means of the cell's two interfaces. The interface energy is against the bulk semiconductor and the strained contact, whose strain energy is the learned potential's, at the chemical potentials given, which are in the middle of any range that is left free, and against the pure element for any added atoms. That with no reservoir has each cell at the potentials that favour it least, of those that the two crystals allow. A relaxation has settled once its forces are under 0.12 eV/Å and the next step promises under 0.03 eV, or once they are under 0.35 eV/Å and two steps have gained under 0.03 eV.", "check_against_measurements": {"summary": "This method failed its comparison with measurements on such contacts. Against 47 published barriers of cleanly laid contacts on III–V crystals, nearly all pure metals and two on an antimony-covered face, it was 0.30 eV off (root mean square), and 0.19 eV too low on average. The difference between two contacts on one crystal was 0.22 eV off, which is worse than the 0.17 eV of predicting none, though the difference between two semiconductors under one metal did beat that. These compounds, the ordered alloys and interface energies are unchecked. So these values are this method's, and aren't known to be a real contact's.", "properties": {}}, "notes": ["every interface is clean and at 0 K; the search lets the outer 3 to 4 Å of each crystal mix, which for a reactive metal can take up most or all of the contact, as that may be only 11 Å thick", "the search is short and can miss the lowest arrangement, and the barriers have no image lowering or band bending", "the k-mesh is shifted to leave out the zone's centre, so states at a band's very edge aren't sampled; a negative barrier means that the Fermi level lies in the band, and its size is rough", "VASP supplied the band edges' small steps from the k-mesh to the true extrema, and the spin–orbit shift"], "caution": "Some of these results are doubtful; see the notes after them.", "electron_barrier_eV": 0.86, "hole_barrier_eV": 0.71, "hse06_band_gap_eV": 1.57, "interface_energy_J_per_m2": -0.71, "interface_energy_with_no_reservoir_J_per_m2": -0.23, "values_are": "means over the cells", "cells_without_a_result": 0, "barrier_standard_error_eV": 0.12, "barrier_standard_error_is": "from these cells' scatter", "chemical_potentials_against_the_elements_eV": {"Al": -0.27, "Sb": -0.27, "La": -0.94, "Ir": -0.19}, "cells": [{"contact_face": "(11-20)", "contact_strains_percent": [1.6, -5.7], "area_angstrom2": 76.4, "formula": "Al36Ir40La13Sb32", "electron_barrier_eV": 0.74, "hole_barrier_eV": 0.83, "interface_energy_J_per_m2": -0.87, "k_mesh": [4, 4, 1], "largest_force_eV_per_angstrom": 0.064, "relaxation_settled": true, "thickest_mixed_layer_angstrom": 3.4, "contact_atoms": 53, "contact_atoms_over_3.6_angstrom_from_the_semiconductors": 22, "structure_from_the_learned_potential": {"lattice_angstrom": [[8.74, 0.0, 0.0], [0.0, 8.74, 0.0], [-2.173, -1.192, 38.073]], "species": ["Ir", "Ir", "La", "Ir", "Ir", "Ir", "La", "Ir", "Ir", "Ir", "Ir", "Ir", "Al", "Al", "Ir", "Al", "Al", "Ir", "La", "La", "Ir", "La", "La", "Sb", "Sb", "Sb", "Sb", "Al", "Al", "Al", "Al", "Sb", "Sb", "Sb", "Sb", "Al", "Al", "Al", "Al", "Sb", "Sb", "Sb", "Sb", "Al", "Al", "Al", "Al", "Sb", "Sb", "Sb", "Sb", "Al", "Al", "Al", "Al", "Sb", "Sb", "Sb", "Sb", "Al", "Al", "Al", "Al", "Sb", "Sb", "Sb", "Sb", "Al", "Al", "Al", "Al", "Sb", "Sb", "Sb", "Sb", "Al", "Al", "Al", "Al", "La", "Sb", "Sb", "Sb", "Ir", "Sb", "Al", "Ir", "Al", "La", "Al", "Al", "La", "Ir", "Ir", "Ir", "Ir", "Ir", "Ir", "Ir", "La", "Ir", "Ir", "Ir", "La", "Ir", "Ir", "Ir", "Ir", "Ir", "Ir", "Ir", "Ir", "Ir", "La", "La", "Ir", "Ir", "Ir", "Ir", "Ir", "Ir"], "cartesian_positions_angstrom": [[6.582, 4.854, -16.2], [6.567, 8.098, -15.83], [2.15, 1.861, -16.017], [2.202, 5.006, -15.423], [4.39, 6.518, -15.786], [8.712, 6.482, -15.636], [6.872, 2.16, -15.554], [2.17, 7.469, -14.666], [4.273, 0.116, -14.681], [4.563, 4.245, -14.464], [0.006, 0.123, -14.326], [8.663, 4.131, -14.168], [6.505, 6.242, -14.235], [2.291, 3.434, -13.323], [4.765, 2.115, -13.234], [6.422, 0.028, -13.229], [6.504, 4.089, -12.801], [2.377, 0.753, -12.974], [3.859, 6.553, -12.495], [0.366, 6.505, -12.413], [6.446, 6.611, -11.78], [8.654, 2.003, -11.797], [4.374, 2.159, -10.674], [2.136, 8.599, -10.298], [2.129, 4.467, -10.233], [6.58, 4.544, -10.012], [6.583, 8.608, -10.006], [0.052, 8.707, -8.528], [4.282, 4.493, -8.499], [0.053, 4.396, -8.51], [4.308, 8.618, -8.506], [4.354, 6.56, -6.891], [4.356, 2.186, -7.017], [0.026, 6.557, -6.954], [0.011, 2.178, -6.998], [6.555, 2.185, -5.408], [6.555, 6.555, -5.408], [2.185, 2.185, -5.408], [2.185, 6.555, -5.408], [6.555, 4.37, -3.863], [6.555, 0.0, -3.863], [2.185, 4.37, -3.863], [2.185, 0.0, -3.863], [0.0, 0.0, -2.318], [0.0, 4.37, -2.318], [4.37, 0.0, -2.318], [4.37, 4.37, -2.318], [0.0, 2.185, -0.772], [0.0, 6.555, -0.772], [4.37, 2.185, -0.772], [4.37, 6.555, -0.772], [2.185, 6.555, 0.772], [2.185, 2.185, 0.772], [6.555, 6.555, 0.772], [6.555, 2.185, 0.772], [2.185, 0.0, 2.318], [2.185, 4.37, 2.318], [6.555, 0.0, 2.318], [6.555, 4.37, 2.318], [4.37, 4.37, 3.863], [4.37, 0.0, 3.863], [0.0, 4.37, 3.863], [0.0, 0.0, 3.863], [4.37, 6.555, 5.408], [4.37, 2.185, 5.408], [0.0, 6.555, 5.408], [0.0, 2.185, 5.408], [6.588, 2.162, 6.984], [6.559, 6.528, 6.963], [2.148, 2.192, 6.937], [2.19, 6.551, 6.897], [1.996, 8.714, 8.392], [2.143, 4.398, 8.438], [6.696, 8.694, 8.576], [6.656, 4.368, 8.632], [4.242, 0.047, 9.714], [4.303, 4.37, 9.962], [0.157, 5.176, 10.139], [0.265, 7.916, 10.397], [6.902, 1.986, 11.131], [4.084, 6.693, 11.312], [3.753, 2.131, 11.481], [1.015, 3.064, 11.918], [0.16, 0.37, 12.562], [6.861, 7.319, 12.568], [1.952, 7.475, 12.726], [4.594, 1.927, 13.906], [2.189, 1.024, 14.13], [4.135, 4.831, 14.067], [4.436, 8.195, 14.185], [6.855, 0.905, 14.202], [-0.028, 5.416, 14.288], [0.043, 2.556, 14.3], [2.257, 7.442, 15.162], [6.539, 7.437, 15.303], [6.488, 2.997, 15.525], [2.338, 2.975, 15.606], [0.054, 3.596, 16.856], [4.391, 6.607, 16.529], [0.131, 0.784, 16.707], [0.034, 6.83, 16.886], [6.748, 5.259, 16.826], [2.063, 5.299, 16.794], [4.448, 0.943, 16.926], [4.414, 4.047, 16.821], [2.414, 3.143, 18.241], [6.424, 3.091, 18.212], [2.42, 7.468, 18.09], [6.412, 7.45, 18.119], [2.102, 0.92, 19.487], [6.74, 0.897, 19.547], [0.045, 8.031, 19.356], [4.429, 8.356, 19.654], [0.011, 5.257, 19.804], [4.43, 5.341, 19.495], [0.037, 2.49, 19.3], [4.416, 2.241, 19.718], [2.274, 7.465, 20.801], [6.572, 7.37, 20.877], [1.996, 3.052, 20.994], [6.808, 3.093, 21.031]]}, "structure_relaxed_in_r2scan": {"lattice_angstrom": [[8.74, 0.0, 0.0], [0.0, 8.74, 0.0], [-2.086, -1.22, 38.185]], "species": ["Ir", "Ir", "La", "Ir", "Ir", "Ir", "La", "Ir", "Ir", "Ir", "Ir", "Ir", "Al", "Al", "Ir", "Al", "Al", "Ir", "La", "La", "Ir", "La", "La", "Sb", "Sb", "Sb", "Sb", "Al", "Al", "Al", "Al", "Sb", "Sb", "Sb", "Sb", "Al", "Al", "Al", "Al", "Sb", "Sb", "Sb", "Sb", "Al", "Al", "Al", "Al", "Sb", "Sb", "Sb", "Sb", "Al", "Al", "Al", "Al", "Sb", "Sb", "Sb", "Sb", "Al", "Al", "Al", "Al", "Sb", "Sb", "Sb", "Sb", "Al", "Al", "Al", "Al", "Sb", "Sb", "Sb", "Sb", "Al", "Al", "Al", "Al", "La", "Sb", "Sb", "Sb", "Ir", "Sb", "Al", "Ir", "Al", "La", "Al", "Al", "La", "Ir", "Ir", "Ir", "Ir", "Ir", "Ir", "Ir", "La", "Ir", "Ir", "Ir", "La", "Ir", "Ir", "Ir", "Ir", "Ir", "Ir", "Ir", "Ir", "Ir", "La", "La", "Ir", "Ir", "Ir", "Ir", "Ir", "Ir"], "cartesian_positions_angstrom": [[6.542, 4.871, -16.147], [6.532, 8.07, -15.791], [2.198, 1.852, -16.126], [2.155, 4.994, -15.529], [4.31, 6.518, -15.823], [8.732, 6.522, -15.708], [6.949, 2.141, -15.608], [2.147, 7.486, -14.703], [4.256, 0.106, -14.689], [4.476, 4.249, -14.524], [-0.003, 0.12, -14.318], [8.634, 4.197, -14.193], [6.496, 6.27, -14.212], [2.25, 3.414, -13.418], [4.809, 2.132, -13.299], [6.41, 0.006, -13.237], [6.464, 4.129, -12.814], [2.388, 0.807, -13.031], [3.836, 6.47, -12.475], [0.332, 6.443, -12.385], [6.412, 6.621, -11.768], [8.62, 2.026, -11.832], [4.375, 2.137, -10.765], [2.115, 8.577, -10.334], [2.133, 4.444, -10.208], [6.595, 4.502, -10.024], [6.595, 8.667, -10.002], [0.064, 8.701, -8.522], [4.297, 4.464, -8.506], [0.063, 4.399, -8.506], [4.297, 8.62, -8.527], [4.353, 6.55, -6.911], [4.354, 2.172, -7.009], [0.021, 6.554, -6.935], [0.014, 2.178, -6.98], [6.555, 2.185, -5.408], [6.555, 6.555, -5.408], [2.185, 2.185, -5.408], [2.185, 6.555, -5.408], [6.555, 4.37, -3.863], [6.555, 0.0, -3.863], [2.185, 4.37, -3.863], [2.185, 0.0, -3.863], [0.0, 0.0, -2.318], [0.0, 4.37, -2.318], [4.37, 0.0, -2.318], [4.37, 4.37, -2.318], [0.0, 2.185, -0.772], [0.0, 6.555, -0.772], [4.37, 2.185, -0.772], [4.37, 6.555, -0.772], [2.185, 6.555, 0.772], [2.185, 2.185, 0.772], [6.555, 6.555, 0.772], [6.555, 2.185, 0.772], [2.185, 0.0, 2.318], [2.185, 4.37, 2.318], [6.555, 0.0, 2.318], [6.555, 4.37, 2.318], [4.37, 4.37, 3.863], [4.37, 0.0, 3.863], [0.0, 4.37, 3.863], [0.0, 0.0, 3.863], [4.37, 6.555, 5.408], [4.37, 2.185, 5.408], [0.0, 6.555, 5.408], [0.0, 2.185, 5.408], [6.579, 2.175, 7.001], [6.554, 6.542, 6.983], [2.153, 2.21, 6.944], [2.192, 6.561, 6.905], [2.011, 8.731, 8.397], [2.109, 4.409, 8.458], [6.688, 8.711, 8.582], [6.65, 4.378, 8.644], [4.241, 0.051, 9.755], [4.293, 4.429, 9.97], [0.132, 5.249, 10.168], [0.282, 7.956, 10.39], [6.881, 1.974, 11.201], [4.07, 6.712, 11.382], [3.724, 2.18, 11.468], [1.008, 3.083, 11.927], [0.179, 0.416, 12.531], [6.978, 7.274, 12.629], [1.922, 7.48, 12.793], [4.663, 1.88, 13.863], [2.239, 1.004, 14.166], [4.184, 4.767, 14.108], [4.482, 8.135, 14.266], [6.907, 0.877, 14.24], [0.0, 5.341, 14.422], [0.096, 2.529, 14.332], [2.279, 7.447, 15.202], [6.63, 7.423, 15.322], [6.523, 2.908, 15.592], [2.377, 2.924, 15.631], [0.106, 3.554, 16.91], [4.445, 6.642, 16.563], [0.149, 0.774, 16.849], [0.076, 6.86, 16.924], [6.758, 5.236, 16.881], [2.154, 5.292, 16.775], [4.494, 0.942, 16.998], [4.465, 4.04, 16.867], [2.42, 3.125, 18.252], [6.485, 3.097, 18.289], [2.432, 7.398, 18.19], [6.492, 7.389, 18.242], [2.157, 0.9, 19.515], [6.775, 0.876, 19.679], [0.089, 7.994, 19.478], [4.462, 8.388, 19.7], [0.084, 5.264, 19.813], [4.424, 5.328, 19.543], [0.081, 2.483, 19.387], [4.461, 2.242, 19.82], [2.36, 7.414, 20.855], [6.569, 7.322, 20.898], [2.103, 3.068, 20.996], [6.809, 3.108, 21.034]]}}, {"contact_face": "(11-21)", "contact_strains_percent": [5.4, -3.6], "area_angstrom2": 95.5, "formula": "Al44Ir51La14Sb41", "electron_barrier_eV": 0.98, "hole_barrier_eV": 0.59, "interface_energy_J_per_m2": -0.56, "rough_electron_barriers_at_the_semiconductors_upper_and_lower_faces_from_the_field_in_its_middle_eV": [0.92, 1.04], "k_mesh": [4, 4, 1], "largest_force_eV_per_angstrom": 0.096, "relaxation_settled": true, "thickest_mixed_layer_angstrom": 2.3, "contact_atoms": 65, "contact_atoms_over_3.6_angstrom_from_the_semiconductors": 28, "structure_from_the_learned_potential": {"lattice_angstrom": [[4.37, 8.74, 0.0], [-8.74, 4.37, 0.0], [-1.037, -1.952, 38.267]], "species": ["La", "La", "Ir", "Ir", "Ir", "Ir", "Ir", "Ir", "Ir", "Ir", "Ir", "Ir", "La", "Al", "Al", "La", "Al", "Ir", "Al", "Ir", "Ir", "Ir", "La", "Sb", "Sb", "Sb", "Sb", "Sb", "Sb", "Al", "Al", "Al", "Al", "Al", "Sb", "Sb", "Sb", "Sb", "Sb", "Al", "Al", "Al", "Al", "Al", "Sb", "Sb", "Sb", "Sb", "Sb", "Al", "Al", "Al", "Al", "Al", "Sb", "Sb", "Sb", "Sb", "Sb", "Al", "Al", "Al", "Al", "Al", "Sb", "Sb", "Sb", "Sb", "Sb", "Al", "Al", "Al", "Al", "Al", "Sb", "Sb", "Sb", "Sb", "Sb", "Al", "Al", "Al", "Al", "Al", "Sb", "Sb", "Sb", "Sb", "Sb", "Al", "Al", "Al", "Al", "Al", "Sb", "Sb", "Sb", "Sb", "Sb", "La", "Al", "Al", "Ir", "Ir", "Ir", "Ir", "Al", "Al", "Ir", "Al", "La", "La", "Ir", "Ir", "Ir", "Ir", "Ir", "Ir", "Ir", "Ir", "La", "La", "Ir", "Ir", "Ir", "Ir", "Ir", "Ir", "Ir", "Ir", "La", "La", "Ir", "Ir", "Ir", "Ir", "Ir", "Ir", "Ir", "Ir", "Ir", "Ir", "La", "La", "Ir", "Ir", "Ir", "Ir", "Ir", "Ir"], "cartesian_positions_angstrom": [[-1.829, 9.659, -15.15], [0.159, 2.823, -14.955], [1.458, 6.277, -15.286], [-3.612, 7.002, -14.797], [-5.147, 3.74, -15.103], [-3.085, 1.906, -14.9], [-7.698, 4.189, -14.769], [-5.697, 8.569, -14.736], [2.8, 8.515, -14.874], [-1.11, 6.232, -14.694], [-5.828, 6.055, -13.961], [0.533, 8.155, -13.682], [-2.811, 4.28, -13.106], [-1.997, 7.718, -12.86], [0.558, 5.688, -12.999], [-4.873, 10.836, -12.892], [-7.92, 5.307, -12.519], [-6.075, 3.589, -12.705], [0.015, 10.352, -12.59], [-1.865, 1.052, -12.566], [1.643, 3.599, -12.375], [-2.229, 9.893, -11.774], [-4.973, 6.634, -11.266], [-0.55, 2.745, -11.002], [2.223, 8.418, -10.298], [2.07, 5.056, -10.142], [-6.534, 3.646, -10.108], [-2.133, 5.3, -10.014], [-2.263, 8.34, -9.743], [4.363, 8.724, -8.66], [-0.006, 4.485, -8.492], [-4.347, 4.346, -8.57], [0.117, 8.655, -8.538], [-4.553, 8.786, -8.413], [-4.321, 2.154, -7.022], [-4.443, 6.517, -6.959], [-4.38, 10.993, -6.947], [0.014, 2.186, -7.032], [0.026, 6.588, -6.869], [2.185, 6.555, -5.408], [-2.185, 2.185, -5.408], [-2.185, 6.555, -5.408], [-2.185, 10.925, -5.408], [-6.555, 6.555, -5.408], [2.185, 8.74, -3.863], [-2.185, 4.37, -3.863], [-2.185, 8.74, -3.863], [-6.555, 4.37, -3.863], [2.185, 4.37, -3.863], [-4.37, 8.74, -2.318], [0.0, 0.0, -2.318], [0.0, 4.37, -2.318], [0.0, 8.74, -2.318], [-4.37, 4.37, -2.318], [-4.37, 10.925, -0.772], [0.0, 2.185, -0.772], [0.0, 6.555, -0.772], [-4.37, 2.185, -0.772], [-4.37, 6.555, -0.772], [-2.185, 6.555, 0.772], [-2.185, 10.925, 0.772], [-6.555, 6.555, 0.772], [2.185, 6.555, 0.772], [-2.185, 2.185, 0.772], [-2.185, 8.74, 2.318], [-6.555, 4.37, 2.318], [2.185, 4.37, 2.318], [2.185, 8.74, 2.318], [-2.185, 4.37, 2.318], [0.0, 4.37, 3.863], [0.0, 8.74, 3.863], [-4.37, 4.37, 3.863], [-4.37, 8.74, 3.863], [-4.37, 13.11, 3.863], [0.0, 6.555, 5.408], [-4.37, 2.185, 5.408], [-4.37, 6.555, 5.408], [-4.37, 10.925, 5.408], [0.0, 2.185, 5.408], [-6.534, 6.588, 6.98], [2.189, 6.567, 6.971], [-2.189, 2.146, 6.925], [-2.207, 6.482, 6.94], [-2.187, 10.966, 6.916], [-2.104, 8.736, 8.366], [-2.275, 4.278, 8.507], [-6.528, 4.38, 8.511], [2.242, 8.755, 8.533], [-6.522, 8.782, 8.583], [0.011, 8.664, 9.984], [-4.145, 8.844, 10.014], [-0.108, 4.329, 10.015], [0.062, 0.146, 10.079], [-4.421, 4.16, 10.175], [-4.315, 6.481, 11.503], [-0.108, 6.524, 11.521], [0.144, 2.258, 11.689], [-0.657, 10.572, 11.756], [-4.044, 11.223, 11.77], [-6.206, 8.936, 12.315], [-2.904, 2.897, 12.991], [-2.052, 7.134, 13.298], [-4.423, 6.924, 14.065], [-0.789, 2.556, 14.134], [-5.053, 11.219, 14.213], [-0.673, 9.214, 14.193], [2.241, 8.965, 14.136], [-3.229, 9.37, 14.19], [-2.714, 4.84, 14.442], [-7.089, 7.02, 14.64], [-5.956, 3.714, 14.534], [0.409, 5.946, 14.794], [-3.196, 2.302, 15.466], [-5.48, 8.877, 15.567], [-5.587, 6.249, 16.431], [0.849, 8.46, 16.322], [-3.512, 10.726, 16.349], [-1.25, 3.964, 16.455], [-1.018, 10.181, 16.666], [2.738, 6.767, 16.752], [-0.418, 0.89, 16.677], [-2.698, 7.475, 16.685], [-3.784, 4.471, 16.821], [1.265, 3.654, 16.932], [-6.286, 3.822, 17.636], [0.253, 6.01, 17.765], [1.842, 7.94, 18.951], [-4.669, 5.716, 19.022], [-0.323, 3.556, 19.043], [-2.473, 10.153, 18.876], [-3.442, 2.393, 18.918], [-5.586, 8.958, 19.02], [-4.364, 11.809, 18.644], [-2.146, 5.27, 18.658], [-7.125, 6.176, 18.621], [-0.625, 8.394, 18.537], [-0.475, 0.912, 19.906], [-2.824, 7.546, 19.952], [-0.928, 9.31, 20.955], [1.218, 2.739, 21.032], [-3.156, 4.932, 21.058], [3.212, 7.177, 21.108], [-6.554, 3.967, 20.985], [0.002, 6.265, 20.863], [1.626, 9.348, 21.157], [-5.038, 6.63, 21.441], [-1.378, 3.016, 21.399], [-3.465, 9.891, 21.245], [-3.907, 2.664, 22.279], [-5.752, 9.012, 22.122]]}, "structure_relaxed_in_r2scan": {"lattice_angstrom": [[4.37, 8.74, 0.0], [-8.74, 4.37, 0.0], [-1.005, -2.0, 38.294]], "species": ["La", "La", "Ir", "Ir", "Ir", "Ir", "Ir", "Ir", "Ir", "Ir", "Ir", "Ir", "La", "Al", "Al", "La", "Al", "Ir", "Al", "Ir", "Ir", "Ir", "La", "Sb", "Sb", "Sb", "Sb", "Sb", "Sb", "Al", "Al", "Al", "Al", "Al", "Sb", "Sb", "Sb", "Sb", "Sb", "Al", "Al", "Al", "Al", "Al", "Sb", "Sb", "Sb", "Sb", "Sb", "Al", "Al", "Al", "Al", "Al", "Sb", "Sb", "Sb", "Sb", "Sb", "Al", "Al", "Al", "Al", "Al", "Sb", "Sb", "Sb", "Sb", "Sb", "Al", "Al", "Al", "Al", "Al", "Sb", "Sb", "Sb", "Sb", "Sb", "Al", "Al", "Al", "Al", "Al", "Sb", "Sb", "Sb", "Sb", "Sb", "Al", "Al", "Al", "Al", "Al", "Sb", "Sb", "Sb", "Sb", "Sb", "La", "Al", "Al", "Ir", "Ir", "Ir", "Ir", "Al", "Al", "Ir", "Al", "La", "La", "Ir", "Ir", "Ir", "Ir", "Ir", "Ir", "Ir", "Ir", "La", "La", "Ir", "Ir", "Ir", "Ir", "Ir", "Ir", "Ir", "Ir", "La", "La", "Ir", "Ir", "Ir", "Ir", "Ir", "Ir", "Ir", "Ir", "Ir", "Ir", "La", "La", "Ir", "Ir", "Ir", "Ir", "Ir", "Ir"], "cartesian_positions_angstrom": [[-1.812, 9.642, -15.207], [0.159, 2.835, -14.962], [1.503, 6.308, -15.246], [-3.567, 7.026, -14.765], [-5.123, 3.715, -15.132], [-3.04, 1.886, -14.944], [-7.664, 4.248, -14.828], [-5.674, 8.595, -14.752], [2.837, 8.501, -14.864], [-1.095, 6.214, -14.676], [-5.821, 6.051, -13.98], [0.543, 8.175, -13.695], [-2.763, 4.285, -13.059], [-1.998, 7.759, -12.848], [0.565, 5.695, -12.978], [-4.772, 10.784, -12.811], [-7.928, 5.286, -12.531], [-6.006, 3.676, -12.705], [-0.024, 10.376, -12.632], [-1.884, 1.068, -12.588], [1.716, 3.61, -12.42], [-2.222, 9.925, -11.71], [-5.012, 6.537, -11.21], [-0.48, 2.78, -11.061], [2.21, 8.446, -10.327], [2.113, 5.047, -10.149], [-6.542, 3.568, -10.105], [-2.169, 5.388, -9.968], [-2.302, 8.354, -9.684], [4.348, 8.734, -8.678], [-0.014, 4.449, -8.552], [-4.367, 4.353, -8.557], [0.13, 8.654, -8.534], [-4.591, 8.757, -8.369], [-4.322, 2.156, -7.018], [-4.446, 6.505, -6.926], [-4.386, 11.0, -6.95], [0.01, 2.192, -7.024], [0.029, 6.554, -6.887], [2.185, 6.555, -5.408], [-2.185, 2.185, -5.408], [-2.185, 6.555, -5.408], [-2.185, 10.925, -5.408], [-6.555, 6.555, -5.408], [2.185, 8.74, -3.863], [-2.185, 4.37, -3.863], [-2.185, 8.74, -3.863], [-6.555, 4.37, -3.863], [2.185, 4.37, -3.863], [-4.37, 8.74, -2.318], [0.0, 0.0, -2.318], [0.0, 4.37, -2.318], [0.0, 8.74, -2.318], [-4.37, 4.37, -2.318], [-4.37, 10.925, -0.772], [0.0, 2.185, -0.772], [0.0, 6.555, -0.772], [-4.37, 2.185, -0.772], [-4.37, 6.555, -0.772], [-2.185, 6.555, 0.772], [-2.185, 10.925, 0.772], [-6.555, 6.555, 0.772], [2.185, 6.555, 0.772], [-2.185, 2.185, 0.772], [-2.185, 8.74, 2.318], [-6.555, 4.37, 2.318], [2.185, 4.37, 2.318], [2.185, 8.74, 2.318], [-2.185, 4.37, 2.318], [0.0, 4.37, 3.863], [0.0, 8.74, 3.863], [-4.37, 4.37, 3.863], [-4.37, 8.74, 3.863], [-4.37, 13.11, 3.863], [0.0, 6.555, 5.408], [-4.37, 2.185, 5.408], [-4.37, 6.555, 5.408], [-4.37, 10.925, 5.408], [0.0, 2.185, 5.408], [-6.541, 6.614, 6.982], [2.185, 6.568, 6.972], [-2.186, 2.18, 6.929], [-2.206, 6.512, 6.951], [-2.186, 10.987, 6.924], [-2.116, 8.768, 8.391], [-2.307, 4.311, 8.509], [-6.588, 4.414, 8.498], [2.217, 8.771, 8.495], [-6.557, 8.799, 8.587], [0.022, 8.718, 9.982], [-4.182, 8.895, 10.006], [-0.154, 4.382, 10.047], [-0.002, 0.148, 10.078], [-4.486, 4.232, 10.135], [-4.208, 6.553, 11.452], [0.004, 6.599, 11.536], [0.109, 2.268, 11.696], [-0.507, 10.675, 11.732], [-4.061, 11.237, 11.778], [-6.226, 8.913, 12.314], [-2.735, 2.958, 12.912], [-2.089, 7.048, 13.234], [-4.469, 6.94, 14.044], [-0.763, 2.546, 14.196], [-5.006, 11.228, 14.241], [-0.684, 9.209, 14.209], [2.236, 8.947, 14.151], [-3.235, 9.316, 14.189], [-2.747, 4.826, 14.446], [-7.05, 7.017, 14.631], [-5.942, 3.721, 14.484], [0.378, 5.883, 14.732], [-3.237, 2.254, 15.407], [-5.52, 8.921, 15.555], [-5.609, 6.188, 16.444], [0.793, 8.391, 16.325], [-3.524, 10.732, 16.368], [-1.263, 3.983, 16.446], [-1.037, 10.158, 16.679], [2.734, 6.79, 16.768], [-0.385, 0.904, 16.71], [-2.691, 7.397, 16.664], [-3.778, 4.414, 16.869], [1.261, 3.603, 16.946], [-6.277, 3.782, 17.653], [0.272, 5.968, 17.741], [1.822, 7.836, 18.97], [-4.634, 5.673, 19.033], [-0.268, 3.529, 19.057], [-2.456, 10.143, 18.914], [-3.445, 2.351, 18.942], [-5.572, 8.936, 19.021], [-4.37, 11.803, 18.641], [-2.127, 5.234, 18.657], [-7.087, 6.149, 18.644], [-0.648, 8.384, 18.5], [-0.44, 0.884, 19.963], [-2.793, 7.5, 19.964], [-0.906, 9.229, 20.964], [1.243, 2.741, 21.053], [-3.106, 4.909, 21.104], [3.224, 7.141, 21.119], [-6.513, 3.941, 21.041], [0.025, 6.186, 20.888], [1.662, 9.331, 21.157], [-5.0, 6.57, 21.465], [-1.34, 2.966, 21.433], [-3.428, 9.852, 21.278], [-3.845, 2.606, 22.312], [-5.733, 8.967, 22.112]]}}], "notes_on_the_results": {"notes": ["in all of its cells the two crystals have mixed, so the interface isn't abrupt: the barrier there is that of the mixed layer found, and not of the contact's own crystal and face, and the interface energy includes the heat of that reaction, as far as this thin cell and short search let it go", "the search could add or remove atoms at the chemical potentials given, as if from a reservoir, and the interface energy includes what that gained; had the two crystals been their only source, with pure elements left over, the same cells would give −0.23 J/m², or less if those elements reacted in turn"]}, "run_times": ["structure search with the learned potential PET-MAD, 3 runs (121 to 193 atoms): 846 to 1,611 s each on 16 vCPUs (AMD EPYC).", "r²SCAN relaxation in our DFT code, 2 runs (121 to 150 atoms): 245 to 344 s each on 16 vCPUs (AMD EPYC).", "r²SCAN single point in our DFT code (121 atoms): 778 s on 16 vCPUs (AMD EPYC).", "r²SCAN single point in our DFT code (150 atoms): 152 s on 60 vCPUs (Intel Xeon)."]}